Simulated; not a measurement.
{"formula": "La2YScTe4", "space_group": "P2/m", "property": "band gap", "method": {"name": "HSE06, without phonons or spin–orbit coupling", "program": "dft", "known_error": "In our tests HSE06 closed several narrow gaps, of up to 0.3 eV, and an optical one of 0.75 eV. A zero can also be false where the real crystal has a lower symmetry."}, "notes": ["The calculation keeps the crystal's symmetry, so it could miss a gap that needs orbitals or charges to order, or atoms to pair."], "values": {"band_gap_eV": 0.0, "band_gap_with_spin_orbit_eV": null}, "structure": {"cell": {"a": 7.559, "b": 4.373, "c": 7.748, "beta": 109}, "sites": [["La", "1a", 0, 0, 0], ["La", "1e", 0.5, 0.5, 0], ["Y", "1f", 0, 0.5, 0.5], ["Sc", "1g", 0.5, 0, 0.5], ["Te", "2m", 0.2497, 0, 0.7279], ["Te", "2n", 0.2657, 0.5, 0.2765]], "relaxed_in": "r²SCAN+rVV10", "starting_structure": "a calculated one from the Alexandria database"}, "ground_state": {"method": "r²SCAN+rVV10", "program": "dft", "energy_above_hull_meV_per_atom": 37, "band_gap_eV": 0.0, "band_gap_with_spin_orbit_eV": 0.0, "magnetic_order": "none"}, "notes_on_the_results": {"notes": ["HSE06 with spin–orbit coupling wasn't run, since so plain a metal would have no gap with it either."]}, "run_times": {"this_property": ["HSE06 single point with band energies (8 atoms, 54 k-points, bands at 15 k-points): 26 s on 16 vCPUs (AMD EPYC)."]}}